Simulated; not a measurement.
{"series": "A molecule breaks one of a surface atom's bonds (the etchant: HF; the proton's relay: H₂O; the atom's end groups: F(OH); the atom's bonds to the solid: 2; the kind of bond: one to the solid)", "what_changes": "the surface and its site", "about": "These values are gathered from the members' own records, and the series may have further members that aren't given here. A pair of members is compared in the methods that have both. The methods disagree on it if two put it in opposite orders, each by more than any stated margin, and it's otherwise too close to tell if one is within that margin. Signs are counted likewise. A percentage is null where the mean size is within the margin. Agreement between methods doesn't show that they're right.", "quantities": [{"quantity": "the barrier from the lowest earlier minimum on the surface to the saddle, in eV", "methods_and_checks": ["Plane-wave PAW DFT on slabs in the DFT code, with no zero-point terms. A learned potential proposed the structures, r²SCAN+rVV10 converged them, and any other method is a single point on those. Where 17 saddles from the same search were set against experiments, mostly for small molecules on silicon and metals, r²SCAN+rVV10's energy from the gas was off by 0.38 eV on average (70% of their mean size), and too low in 16. Against seven measured activation energies of eliminations from silanes, halodisilanes and germanes in the gas, r²SCAN+rVV10 with zero-point terms was off by 0.18 eV on average (8%), and missed our mark on the changes between like reactions (0.28 eV off, or about 100% of their mean size). On those molecules ωB97M-V (7%) and CCSD(T) (5%) met our marks. The highest step of one atom's removal didn't predict the measured activation energies of eight whole etches of Si and SiO₂, and missed our mark. Three of those, all by halogens or their atoms, had a stage for which no path to a stable product was found, and the other five were off by 0.8 eV on average (about 80%). RPBE has no dispersion term, so can put a state that dispersion binds, as it does a large adsorbed molecule, far too high. The methods' agreement is therefore also counted without it. A value “on a cluster” is a hybrid's on the slab, corrected to the named method on a cluster that is cut from it, and so isn't independent of that hybrid's."], "members": [{"member": "amorphous SiO₂ with 4.1 OH per nm²; site 2; (*O)₂SiF(OH); bond to *O (a back bond)", "note": "Its own record lists a doubt.", "r²SCAN+rVV10": 0.45, "CCSD(T) on a cluster": 0.42, "HSE06-D3(BJ)": 0.43, "rev-vdW-DF2": 0.44, "ωB97M-V": 0.39}, {"member": "α-quartz SiO₂(0001) with 9.7 geminal silanols per nm²; site 1; (*O)₂SiF(OH); bond to *O (a back bond)", "note": "A proton is held on the way by the surface's own O, so the surface helps this path as a base or a relay would. The relay gives its proton to a neighbouring silanol, which delivers it at saddle 3, without the relay. Over saddle 2 the five-coordinate Si pseudorotates, which puts the leaving O on its axis, while the relay moves to another silanol. ", "r²SCAN+rVV10": 1.15, "CCSD(T) on a cluster": 1.35, "HSE06-D3(BJ)": 1.23, "rev-vdW-DF2": 1.1, "RPBE": 1.34, "ωB97M-V": 1.26}]}, {"quantity": "the largest rise on the whole way from the reactants to the products, any desorption included, in eV", "methods_and_checks": ["Plane-wave PAW DFT on slabs in the DFT code, with no zero-point terms. A learned potential proposed the structures, r²SCAN+rVV10 converged them, and any other method is a single point on those. Where 17 saddles from the same search were set against experiments, mostly for small molecules on silicon and metals, r²SCAN+rVV10's energy from the gas was off by 0.38 eV on average (70% of their mean size), and too low in 16. Against seven measured activation energies of eliminations from silanes, halodisilanes and germanes in the gas, r²SCAN+rVV10 with zero-point terms was off by 0.18 eV on average (8%), and missed our mark on the changes between like reactions (0.28 eV off, or about 100% of their mean size). On those molecules ωB97M-V (7%) and CCSD(T) (5%) met our marks. The highest step of one atom's removal didn't predict the measured activation energies of eight whole etches of Si and SiO₂, and missed our mark. Three of those, all by halogens or their atoms, had a stage for which no path to a stable product was found, and the other five were off by 0.8 eV on average (about 80%). RPBE has no dispersion term, so can put a state that dispersion binds, as it does a large adsorbed molecule, far too high. The methods' agreement is therefore also counted without it. A value “on a cluster” is a hybrid's on the slab, corrected to the named method on a cluster that is cut from it, and so isn't independent of that hybrid's."], "members": [{"member": "amorphous SiO₂ with 4.1 OH per nm²; site 2; (*O)₂SiF(OH); bond to *O (a back bond)", "note": "Its own record lists a doubt. It includes the relay's own desorption. In r²SCAN+rVV10 its surface after the step lies 0.31 eV above the lowest product found, so a better way to the gas may need up to that much less.", "r²SCAN+rVV10": 0.99, "CCSD(T) on a cluster": 0.78, "HSE06-D3(BJ)": 0.89, "rev-vdW-DF2": 0.9, "ωB97M-V": 0.82}, {"member": "α-quartz SiO₂(0001) with 9.7 geminal silanols per nm²; site 1; (*O)₂SiF(OH); bond to *O (a back bond)", "note": "A proton is held on the way by the surface's own O, so the surface helps this path as a base or a relay would. The relay gives its proton to a neighbouring silanol, which delivers it at saddle 3, without the relay. Over saddle 2 the five-coordinate Si pseudorotates, which puts the leaving O on its axis, while the relay moves to another silanol. ", "r²SCAN+rVV10": 1.15, "CCSD(T) on a cluster": 1.35, "HSE06-D3(BJ)": 1.23, "rev-vdW-DF2": 1.1, "RPBE": 1.34, "ωB97M-V": 1.26}]}, {"quantity": "the saddle's energy from the gas, in eV", "methods_and_checks": ["Plane-wave PAW DFT on slabs in the DFT code, with no zero-point terms. A learned potential proposed the structures, r²SCAN+rVV10 converged them, and any other method is a single point on those. Where 17 saddles from the same search were set against experiments, mostly for small molecules on silicon and metals, r²SCAN+rVV10's energy from the gas was off by 0.38 eV on average (70% of their mean size), and too low in 16. Against seven measured activation energies of eliminations from silanes, halodisilanes and germanes in the gas, r²SCAN+rVV10 with zero-point terms was off by 0.18 eV on average (8%), and missed our mark on the changes between like reactions (0.28 eV off, or about 100% of their mean size). On those molecules ωB97M-V (7%) and CCSD(T) (5%) met our marks. The highest step of one atom's removal didn't predict the measured activation energies of eight whole etches of Si and SiO₂, and missed our mark. Three of those, all by halogens or their atoms, had a stage for which no path to a stable product was found, and the other five were off by 0.8 eV on average (about 80%). RPBE has no dispersion term, so can put a state that dispersion binds, as it does a large adsorbed molecule, far too high. The methods' agreement is therefore also counted without it. A value “on a cluster” is a hybrid's on the slab, corrected to the named method on a cluster that is cut from it, and so isn't independent of that hybrid's."], "members": [{"member": "amorphous SiO₂ with 4.1 OH per nm²; site 2; (*O)₂SiF(OH); bond to *O (a back bond)", "note": "Its own record lists a doubt.", "r²SCAN+rVV10": -0.96, "CCSD(T) on a cluster": -0.7, "HSE06-D3(BJ)": -0.73, "rev-vdW-DF2": -0.75, "RPBE": 0.23, "ωB97M-V": -0.82}, {"member": "α-quartz SiO₂(0001) with 9.7 geminal silanols per nm²; site 1; (*O)₂SiF(OH); bond to *O (a back bond)", "note": "A proton is held on the way by the surface's own O, so the surface helps this path as a base or a relay would. The relay gives its proton to a neighbouring silanol, which delivers it at saddle 3, without the relay. Over saddle 2 the five-coordinate Si pseudorotates, which puts the leaving O on its axis, while the relay moves to another silanol. ", "r²SCAN+rVV10": 0.06, "CCSD(T) on a cluster": 0.45, "HSE06-D3(BJ)": 0.28, "rev-vdW-DF2": 0.16, "RPBE": 0.9, "ωB97M-V": 0.32}], "agreement": {"margin": 0.03, "all methods but CCSD(T) on a cluster and RPBE": {"on_each_member's_sign": {"agree": 2, "disagree": 0}, "on_each_pair's_order": {"agree": 1, "disagree": 0}}, "all methods": {"on_each_member's_sign": {"agree": 1, "disagree": 1}, "on_each_pair's_order": {"agree": 1, "disagree": 0}}, "HSE06-D3(BJ) against r²SCAN+rVV10": {"on_each_member's_sign": {"agree": 2, "disagree": 0}, "on_each_pair's_order": {"agree": 1, "disagree": 0}, "mean_difference": 0.225, "mean_absolute_difference_as_percent_of_the_mean_size": 44.1, "mean_absolute_difference_in_changes_between_members_as_percent_of_their_mean_size": 1.0}, "rev-vdW-DF2 against r²SCAN+rVV10": {"on_each_member's_sign": {"agree": 2, "disagree": 0}, "on_each_pair's_order": {"agree": 1, "disagree": 0}, "mean_difference": 0.155, "mean_absolute_difference_as_percent_of_the_mean_size": 30.4, "mean_absolute_difference_in_changes_between_members_as_percent_of_their_mean_size": 10.8}, "ωB97M-V against r²SCAN+rVV10": {"on_each_member's_sign": {"agree": 2, "disagree": 0}, "on_each_pair's_order": {"agree": 1, "disagree": 0}, "mean_difference": 0.2, "mean_absolute_difference_as_percent_of_the_mean_size": 39.2, "mean_absolute_difference_in_changes_between_members_as_percent_of_their_mean_size": 11.8}, "CCSD(T) on a cluster against r²SCAN+rVV10": {"on_each_member's_sign": {"agree": 2, "disagree": 0}, "on_each_pair's_order": {"agree": 1, "disagree": 0}, "mean_difference": 0.325, "mean_absolute_difference_as_percent_of_the_mean_size": 63.7, "mean_absolute_difference_in_changes_between_members_as_percent_of_their_mean_size": 12.7}, "RPBE against r²SCAN+rVV10": {"on_each_member's_sign": {"agree": 1, "disagree": 1}, "on_each_pair's_order": {"agree": 1, "disagree": 0}, "mean_difference": 1.02, "mean_absolute_difference_as_percent_of_the_mean_size": 199.0, "mean_absolute_difference_in_changes_between_members_as_percent_of_their_mean_size": 34.3}}}, {"quantity": "the adsorption energy, in eV", "methods_and_checks": ["Plane-wave PAW DFT on slabs in the DFT code, with no zero-point terms. A learned potential proposed the structures, r²SCAN+rVV10 converged them, and any other method is a single point on those. Where 17 saddles from the same search were set against experiments, mostly for small molecules on silicon and metals, r²SCAN+rVV10's energy from the gas was off by 0.38 eV on average (70% of their mean size), and too low in 16. Against seven measured activation energies of eliminations from silanes, halodisilanes and germanes in the gas, r²SCAN+rVV10 with zero-point terms was off by 0.18 eV on average (8%), and missed our mark on the changes between like reactions (0.28 eV off, or about 100% of their mean size). On those molecules ωB97M-V (7%) and CCSD(T) (5%) met our marks. The highest step of one atom's removal didn't predict the measured activation energies of eight whole etches of Si and SiO₂, and missed our mark. Three of those, all by halogens or their atoms, had a stage for which no path to a stable product was found, and the other five were off by 0.8 eV on average (about 80%). RPBE has no dispersion term, so can put a state that dispersion binds, as it does a large adsorbed molecule, far too high. The methods' agreement is therefore also counted without it. A value “on a cluster” is a hybrid's on the slab, corrected to the named method on a cluster that is cut from it, and so isn't independent of that hybrid's."], "members": [{"member": "amorphous SiO₂ with 4.1 OH per nm²; site 2; (*O)₂SiF(OH); bond to *O (a back bond)", "note": "Its own record lists a doubt.", "r²SCAN+rVV10": -1.37, "CCSD(T) on a cluster": -1.12, "HSE06-D3(BJ)": -1.16, "rev-vdW-DF2": -1.18, "ωB97M-V": -1.2}, {"member": "α-quartz SiO₂(0001) with 9.7 geminal silanols per nm²; site 1; (*O)₂SiF(OH); bond to *O (a back bond)", "r²SCAN+rVV10": -1.09, "CCSD(T) on a cluster": -0.9, "HSE06-D3(BJ)": -0.95, "rev-vdW-DF2": -0.95, "RPBE": -0.43, "ωB97M-V": -0.95}]}, {"quantity": "the reaction energy, in eV", "methods_and_checks": ["Plane-wave PAW DFT on slabs in the DFT code, with no zero-point terms. A learned potential proposed the structures, r²SCAN+rVV10 converged them, and any other method is a single point on those. Where 17 saddles from the same search were set against experiments, mostly for small molecules on silicon and metals, r²SCAN+rVV10's energy from the gas was off by 0.38 eV on average (70% of their mean size), and too low in 16. Against seven measured activation energies of eliminations from silanes, halodisilanes and germanes in the gas, r²SCAN+rVV10 with zero-point terms was off by 0.18 eV on average (8%), and missed our mark on the changes between like reactions (0.28 eV off, or about 100% of their mean size). On those molecules ωB97M-V (7%) and CCSD(T) (5%) met our marks. The highest step of one atom's removal didn't predict the measured activation energies of eight whole etches of Si and SiO₂, and missed our mark. Three of those, all by halogens or their atoms, had a stage for which no path to a stable product was found, and the other five were off by 0.8 eV on average (about 80%). RPBE has no dispersion term, so can put a state that dispersion binds, as it does a large adsorbed molecule, far too high. The methods' agreement is therefore also counted without it. A value “on a cluster” is a hybrid's on the slab, corrected to the named method on a cluster that is cut from it, and so isn't independent of that hybrid's."], "members": [{"member": "amorphous SiO₂ with 4.1 OH per nm²; site 2; (*O)₂SiF(OH); bond to *O (a back bond)", "note": "Its own record lists a doubt. It's to the lowest product found, which is at another bond or site than the path. The path's own is -0.42 eV in r²SCAN+rVV10.", "r²SCAN+rVV10": -0.73, "CCSD(T) on a cluster": -0.65, "HSE06-D3(BJ)": -0.62, "rev-vdW-DF2": -0.69, "RPBE": -0.55, "ωB97M-V": -0.69}, {"member": "α-quartz SiO₂(0001) with 9.7 geminal silanols per nm²; site 1; (*O)₂SiF(OH); bond to *O (a back bond)", "note": "It's to the lowest product found. The path's own is -0.06 eV in r²SCAN+rVV10.", "r²SCAN+rVV10": -0.4, "CCSD(T) on a cluster": -0.29, "HSE06-D3(BJ)": -0.22, "rev-vdW-DF2": -0.26, "RPBE": -0.04, "ωB97M-V": -0.33}], "agreement": {"margin": 0.03, "all methods but CCSD(T) on a cluster and RPBE": {"on_each_member's_sign": {"agree": 2, "disagree": 0}, "on_each_pair's_order": {"agree": 1, "disagree": 0}}, "all methods": {"on_each_member's_sign": {"agree": 2, "disagree": 0}, "on_each_pair's_order": {"agree": 1, "disagree": 0}}, "HSE06-D3(BJ) against r²SCAN+rVV10": {"on_each_member's_sign": {"agree": 2, "disagree": 0}, "on_each_pair's_order": {"agree": 1, "disagree": 0}, "mean_difference": 0.145, "mean_absolute_difference_as_percent_of_the_mean_size": 25.7, "mean_absolute_difference_in_changes_between_members_as_percent_of_their_mean_size": 21.2}, "rev-vdW-DF2 against r²SCAN+rVV10": {"on_each_member's_sign": {"agree": 2, "disagree": 0}, "on_each_pair's_order": {"agree": 1, "disagree": 0}, "mean_difference": 0.09, "mean_absolute_difference_as_percent_of_the_mean_size": 15.9, "mean_absolute_difference_in_changes_between_members_as_percent_of_their_mean_size": 30.3}, "ωB97M-V against r²SCAN+rVV10": {"on_each_member's_sign": {"agree": 2, "disagree": 0}, "on_each_pair's_order": {"agree": 1, "disagree": 0}, "mean_difference": 0.055, "mean_absolute_difference_as_percent_of_the_mean_size": 9.7, "mean_absolute_difference_in_changes_between_members_as_percent_of_their_mean_size": 9.1}, "CCSD(T) on a cluster against r²SCAN+rVV10": {"on_each_member's_sign": {"agree": 2, "disagree": 0}, "on_each_pair's_order": {"agree": 1, "disagree": 0}, "mean_difference": 0.095, "mean_absolute_difference_as_percent_of_the_mean_size": 16.8, "mean_absolute_difference_in_changes_between_members_as_percent_of_their_mean_size": 9.1}, "RPBE against r²SCAN+rVV10": {"on_each_member's_sign": {"agree": 2, "disagree": 0}, "on_each_pair's_order": {"agree": 1, "disagree": 0}, "mean_difference": 0.27, "mean_absolute_difference_as_percent_of_the_mean_size": 47.8, "mean_absolute_difference_in_changes_between_members_as_percent_of_their_mean_size": 54.5}}}]}